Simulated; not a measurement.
{"formula": "Rb2Ti(PO4)2", "space_group": "P-3", "property": "Bader charges", "method": {"name": "r²SCAN, with Bader's analysis of the density", "program": "our DFT code", "known_error": "In our tests on over 100 crystals, our DFT code's and VASP's mean charges of an element differed by 0.01 e in the median, and by about 0.3 e at most, in perchlorates, where our DFT code's match a calculation with all the electrons."}, "notes": ["Sites are numbered by element in the order of the structure's list, and are given only where an element's atoms differ by 0.05 e or more.", "A Bader charge is not an oxidation state: in a salt it's usually smaller, and in an alloy it also counts how the atoms share the space.", "Our own script averages the atoms' charges, and gives any maximum of the density on a bond between two like atoms of a non-metal or metalloid to those atoms.", "The remaining notes are on the crystal's structure and ground state.", "In a wide-gap oxide of Ti, V, Nb, Ta, Mo or W, the gap in r²SCAN is typically 0 to 15% below the measured edge of absorption, by our tests."], "structure": {"cell": {"a": 5.114, "c": 9.168}, "sites": [["Rb", "2d", "1/3", "2/3", 0.3479], ["Ti", "1a", 0, 0, 0], ["P", "2d", "1/3", "2/3", 0.8222], ["O", "2d", "1/3", "2/3", 0.6568], ["O", "6g", 0.0988, 0.3496, 0.8782]], "relaxed_in": "r²SCAN", "starting_structure": "a calculated one, made by putting other elements into a structure from the Materials Project or the Crystallography Open Database and relaxing it with the learned potential PET-OMat"}, "values": {"mean_charges_e": {"Rb": 0.89, "Ti": 2.47, "P": 3.88, "O": -1.5}, "charges_of_unlike_sites_e": {"O1": -1.58, "O2": -1.48}, "mean_basin_volumes_Å3": {"Rb": 26.0, "Ti": 6.8, "P": 2.8, "O": 16.0}}, "ground_state": {"method": "r²SCAN", "program": "our DFT code", "energy_above_hull_meV_per_atom": 1, "magnetic_order": "none"}, "notes_on_the_results": {"notes": ["The basins leave out 7% of the cell, where the density is under 0.001 electrons per bohr³."]}, "run_times": {"this_property": ["Our DFT code, r²SCAN single point with Bader charges (13 atoms, 243 k-points): 42 s on 4 vCPUs (Intel Xeon)."]}}